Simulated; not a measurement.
{"formula": "Nb3TeI6Br", "space_group": "P3m1", "property": "electric field gradients and quadrupole couplings", "method": {"name": "r²SCAN+rVV10", "program": "our DFT code", "known_error": "In our tests on 74 crystals, 83 quadrupole couplings of various elements lay typically 10% from the measured ones, and within 25% four times in five, though small ones can be far off."}, "notes": ["The gradients are for atoms at rest. Vzz is the tensor's principal value of largest size. A coupling is the size of eQVzz/h, for the isotope's tabulated quadrupole moment Q (Stone, IAEA, INDC(NDS)-0833, 2021). A site's number counts its element's sites in the structure's order.", "Spin–orbit coupling is left out, which can move the gradients at and beside Te and I. In our tests it moved some heavy elements' by next to nothing, and Bi's in Bi₂Se₃ by over half."], "caution": "Some of these results are doubtful; see the notes after them.", "values": {"sites": {"Nb": {"Vzz_1e21_V_per_m2": -7.37, "asymmetry": 0.0, "isotope": "93Nb", "quadrupole_coupling_size_MHz": 57.0, "highest_NQR_line_MHz": 9.5}, "Te": {"Vzz_1e21_V_per_m2": -4.09, "asymmetry": 0.0}, "I1": {"Vzz_1e21_V_per_m2": -27.5, "asymmetry": 0.99, "isotope": "127I", "quadrupole_coupling_size_MHz": 458, "highest_NQR_line_MHz": 121}, "I2": {"Vzz_1e21_V_per_m2": -15.9, "asymmetry": 0.6, "isotope": "127I", "quadrupole_coupling_size_MHz": 265, "highest_NQR_line_MHz": 74.9}, "Br": {"Vzz_1e21_V_per_m2": -13.9, "asymmetry": 0.0, "Vzz_axis": "along c", "isotope": "79Br", "quadrupole_coupling_size_MHz": 103, "highest_NQR_line_MHz": 51.7}}}, "structure": {"cell": {"a": 7.591, "c": 6.969}, "sites": [["Nb", "3d", 0.1336, 0.8664, 0], ["Te", "1a", 0, 0, 0.2949], ["I", "3d", 0.5015, 0.4985, 0.2247], ["I", "3d", 0.8301, 0.1699, 0.7355], ["Br", "1b", "1/3", "2/3", 0.8124]], "relaxed_in": "r²SCAN+rVV10", "starting_structure": "a calculated one, made by putting other elements into a structure from the Materials Project or the Crystallography Open Database and relaxing it with the learned potential PET-OMat"}, "ground_state": {"method": "r²SCAN+rVV10", "program": "our DFT code", "energy_above_hull_meV_per_atom": 23, "magnetic_order": "none"}, "repeats": [{"of": "a calculation of field gradients", "report": ["Electric field gradients at Br, by VASP in r²SCAN+rVV10, for the crystal at rest. Vzz is the tensor's principal value of largest size, in 10²¹ V/m², and η its asymmetry. C_Q is the size of eQVzz/h, for ⁷⁹Br, which has spin 3/2 and Q = +308.7 mb. Every atom is held where it was in our DFT code's calculation of the field gradients.", "Br: Vzz = −13.7 along c and η = 0, so ⁷⁹Br has C_Q = 103 MHz and its NQR line at 51.3 MHz.", "Vzz at other sites: Nb −6.19, Te −4.79, I1 −26.6 (with η = 0.99, so of unsure sign), I2 −15.2.", "Spin–orbit coupling is left out, which can move the gradients at and beside Te and I.", "In our tests in r²SCAN, gradients of over 10²¹ V/m² differed between the two codes by 2.5% in the median, and by 14% or more at one site in ten.", "The number of sites follows from the structure, which the repeat holds, so it isn't checked."]}], "notes_on_the_results": {"notes": ["By Löwdin's projections, Br's p orbital along the axis of Vzz holds 1.87 electrons, and the two across it 1.76 each on average. These counts move charge from anions to cations, so they compare only between sites with like neighbours, and to about 0.03 electron. In our tests an imbalance of under 0.2 electron followed the gradient poorly.", "Where the asymmetry is near 1, Vzz's sign and axis say little.", "The remaining notes are on the crystal's structure and ground state.", "At its size, the gap in r²SCAN+rVV10 is typically 20 to 40% too narrow, by our tests, and can be under half the real one."]}, "run_times": {"this_property": ["Our DFT code, r²SCAN+rVV10 single point with electric field gradients (11 atoms, 150 k-points): 48 s on 4 vCPUs (Intel Xeon).", "Our DFT code, r²SCAN+rVV10 single point (11 atoms, 150 k-points): 62 s on 4 vCPUs (Intel Xeon).", "Together these used 7.3 vCPU-minutes."]}}